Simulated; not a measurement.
{"formula": "Sc2S3", "space_group": "Fddd", "property": "point defect", "of": {"defect": "P on S's site", "site": ["S", "32h", 0.1166, 0.3702, 0.2056]}, "method": {"name": "r²SCAN supercell at one k-point, searched from several starting structures in PBEsol, corrected for its size, and set against HSE06's band edges", "program": "VASP 6.6.1, with our DFT code for the band edges and the permittivity, and pydefect 0.10.1 for the correction", "known_error": "Twenty-four acceptors' levels were 0.26 eV from measured ones on average, and mostly too deep; formation energies were 0.5 eV off for Schottky and Frenkel pairs, nearly all in halides, and a like calculation of neutral oxygen vacancies was 0.8 eV off."}, "notes": ["Only the nearest neighbours are listed, so longer bonds may be left out.", "The remaining notes are on the crystal's structure and ground state.", "The gap in r²SCAN is typically 20 to 30% too narrow, by our tests."], "values": {"host_band_gap_eV": 1.99, "stable_charges": [3, 0, -1], "further_charges_may_be_stable": true, "transition_levels": [{"charges": "+3/0", "above_valence_band_eV": 0.7, "below_conduction_band_eV": 1.29}, {"charges": "0/-1", "above_valence_band_eV": 0.78, "below_conduction_band_eV": 1.21}], "formation_energy_with_fermi_level_at_valence_band_top_eV": {"+3": -0.41, "+2": 0.85, "+1": 1.02, "0": 1.69, "-1": 2.48}, "formation_energy_with_fermi_level_in_mid_gap_eV": 1.48, "growth_for_these_energies": {"favours_the_defect": "most", "chemical_potentials_from_elements_at_0_K_eV": {"P": 0.0, "S": -1.4}, "in_equilibrium_with": ["elemental P", "solid Sc₆P₅S from Alexandria"]}, "unpaired_electrons": {"+3": 0, "0": 1, "-1": 0}, "capture_of_a_carrier": {"charge_before": 0, "captures": "electron", "zero_phonon_line_eV": 1.21, "relaxation_energy_eV": 0.47, "mean_phonon_energy_meV": 34, "huang_rhys_factor": 13.6, "classical_barrier_to_nonradiative_capture_eV": 0.29, "emission_peak_if_radiative_eV": 0.74, "emission_width_at_300_K_eV": 0.39}}, "structure": {"origin_choice": 2, "cell": {"a": 7.414, "b": 10.418, "c": 22.121}, "sites": [["Sc", "16g", 0.125, 0.125, 0.0414], ["Sc", "16g", 0.125, 0.125, 0.3775], ["S", "16e", 0.3654, 0.125, 0.125], ["S", "32h", 0.1166, 0.3702, 0.2056]], "relaxed_in": "r²SCAN", "starting_structure": "a calculated one from the Materials Project"}, "ground_state": {"method": "r²SCAN", "program": "our DFT code", "energy_above_hull_meV_per_atom": 0, "magnetic_order": "none"}, "notes_on_the_results": {"notes": ["Charges from +3 to −1 were calculated, in a supercell of 60 atoms whose images lie 10.4 Å apart. There, at one mean-value k-point, away from Γ, VASP relaxed 17 defect structures with PBEsol, and then, with r²SCAN, the best at each charge that the defect held. A relaxation stops, often at its first step in the second functional, once it is predicted to gain under 4 meV more in the first or 8 meV in the second, and that gain is counted. One that runs out of steps may have up to 50 meV left. The size correction (after Kumagai and Oba) uses a static permittivity of 19 to 20 by axis. Of two sites it is on the one that is lowest at a charge of −1, by 0.08 eV in PBEsol. Its other charges were started only there, and on another site its levels may differ.", "Aligned by the mean electrostatic potential, HSE06's valence-band top lies 0.31 eV below r²SCAN's, and its conduction-band bottom 0.29 eV above r²SCAN's, whose gap is 1.39 eV with the supercell's settings. Unless it is said below, a deep level stays put while those edges move, so its depth changes by that edge's shift.", "The level (+3/0) takes more than one electron at once (negative U), and there the charge +2 lies 0.56 eV higher and +1 lies 0.02 eV higher.", "At a charge of −1, it has 4 Sc at 2.56 Å, where S had 4 Sc at 2.56 to 2.61 Å. At a charge of 0, with one unpaired electron and 54% of the atoms' spin on one P, it has 4 Sc at 2.63 to 2.66 Å, where S had 4 Sc at 2.56 to 2.61 Å. At a charge of +3, it has 2 S at 2.14 Å and 1 Sc at 2.77 Å, where S had 4 Sc at 2.56 to 2.61 Å (of which 3 Sc are now 2.94 to 3.96 Å away), and lies 1.9 Å off the site, and one Sc atom has moved 1.8 Å away from the defect's site.", "At a charge of +1 it or the atoms near it can rearrange, but the best such structure that was found misses being stable by 0.02 eV where it comes nearest: it has 1 S at 2.25 Å and 4 Sc at 2.52 to 2.74 Å, where S had 4 Sc at 2.56 to 2.61 Å, and lies 0.6 Å off the site, and one S atom has moved 0.7 Å towards the defect's site.", "At a charge of 0 the defect can capture an electron from the conduction-band bottom, which frees 1.21 eV. The atoms then move, by 1.8 amu^½ Å in mass-weighted distance, and give 0.47 eV to phonons, so the emission peaks at 0.74 eV. Of that relaxation, 0.15 eV is the correction for the cell's size, mostly for the ions' polarisation beyond it. The motion and its forces are only those within the cell. By the forces that set off that motion, the phonons' mean energy is 34 meV, and so the Huang–Rhys factor is 14. That makes the band 0.30 eV wide at half its height in the cold, and 0.39 eV at 300 K. The two states' parabolas cross 0.29 eV up, which is the classical barrier to capture without light. Any error in HSE06's gap passes into these energies. Stiff modes rule the phonons' mean energy, so the Huang–Rhys factor is a lower bound. In our tests in GaN, this method's emission peaks were 0.15 to 0.9 eV too low.", "With the Fermi level less than 0.14 eV above the valence-band top its energy is below zero, so it would form until it had pushed the Fermi level back."]}, "run_times": {"this_property": ["Our DFT code, r²SCAN single point (20 atoms, 24 k-points): 10 s on 4 vCPUs (AMD EPYC).", "Our DFT code, HSE06 single point (20 atoms, 48 k-points): 1.7 min on 32 vCPUs (AMD EPYC).", "Our DFT code, r²SCAN single point with band energies (20 atoms, 63 k-points, bands at 4 k-points): 13 s on 4 vCPUs (AMD EPYC).", "Our DFT code, r²SCAN DFPT Γ-point phonons, permittivity and Born charges with their ground state (20 atoms, 48 k-points, further k-points of its own for the field's response): 70 s on 16 vCPUs (AMD EPYC).", "pydefect, finite-size charge corrections, 27 runs: 2 to 5 s each on 4 vCPUs (AMD EPYC), summing to 72 s.", "Its runs, timed or not, include those on the perfect crystal, and any on an element, but not those behind its hull of competing phases."]}}